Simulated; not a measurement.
{"step": "SiH(CH3)3* → Si(CH3)3* + H*", "covered_by": "hfac*, 3 in the cell, or 1.9 a nm²", "abbreviations": {"hfac": "hexafluoroacetylacetonate, C5HO2F6"}, "face": "Ir(111)", "about": "Part of a network of reactions for the thermal atomic layer deposition of Ir on itself. The slab was cut from the crystal at rev-vdW-DF2's lattice (a = 3.859 Å), and is 11.1 Å thick, with its lowest 67% of atoms held. In rev-vdW-DF2's tests of this slab with Cl, CO and an adatom, a finer k-mesh than the energies' moved an energy of adsorption by up to 0.02 eV (1.0%), a wider cell (where the site was the same) by 0.05 eV (2.3%), and more held layers by 0.06 eV (2.9%), where the percentages are of those energies' mean size.", "method": "Plane-wave PAW DFT in our DFT code. rev-vdW-DF2 made the structures and vibrations, from starts that learned potentials proposed, and r²SCAN+rVV10, optB88-vdW and RPBE are single points on those structures. optB88-vdW is close kin to rev-vdW-DF2, so their agreement shows little. RPBE has no dispersion, so it binds large fragments too weakly, to the slab and to each other. A star marks what is adsorbed. Energies are electronic, with no zero-point energy unless they say so. PET-MAD ran with D3 dispersion. The slab is Ir150, with its lowest 100 atoms held, in a cell of 1.61 nm² by 30 Å, with a dipole correction. Its k-mesh is 2×2 shifted for structures and 3×3 shifted for energies, which are extrapolated from a Gaussian smearing of 0.2 eV. Each energy had a search for lower electronic states. rev-vdW-DF2's also tested for a magnet, and the other methods have spin only where it found one. In a bond or a structure the slab's atoms are marked (s) and the layer's (l), and z is from the slab's highest atom under the layer alone. Atoms count as bonded within 1.22 times the sum of their covalent radii plus 0.1 Å, and hollows of different stacking aren't told apart. Wavenumbers are with the slab held still, so by the reduced mass the stretch of a bond to one of its atoms is too low, by up to about half where that atom is much the lighter. The layer is held still too, so the stretch of a heavy atom's bond to one of its light atoms can be several times too low. The layer's copies are spectators, and whatever the equation names is added to them. Every structure has that same count, which stay whole on the slab but are arranged anew, and its energy is taken against the layer alone, as its own search arranged it, which needn't be the lowest way. What is added can squeeze the spectators into the rest of a small cell, which can cost more than on a wide face at this coverage. Only a metal atom that is added, bare or in a complex, may bond to spectators, and not if one of its ligands is their like. Any other bond to one counts as another species, and so as another step. Whether such a layer would form, or last at a process's temperature, isn't tested here. Each reactant and product is at its lowest found, in a cell of its own with the whole layer. But SiH(CH3)3* was sought by landing the free molecule, so a lower form may lie behind a barrier. A path may pass through such a form, and the values still count from the given one.", "the_layer_alone_in_rev-vdW-DF2": {"copies_by_their_bonds": {"C to 1 Ir (×2); O to 1 Ir (×2)": 3}}, "search": "The learned potential PET-MAD began 18 scans and 40 guesses with the bonds half made, tried tops in 48 further arrangements of the spectators, and refined the lowest. DFT tried 2 of its lowest paths, and a lower one may exist. Moves between sites, of the spectators too, are taken to be faster than the step.", "known_errors": ["Against 15 barriers of small molecules on Ru, Rh, Ir and NiAl, derived from measurements (three are those of functionals that match molecular beams, one of them RPBE), the mean absolute error was 0.41 eV (46% of the mean size) in rev-vdW-DF2, 0.50 (55%) in r²SCAN+rVV10, 0.35 (39%) in optB88-vdW and 0.16 (18%) in RPBE. On average rev-vdW-DF2 put the 7 from the gas 0.56 eV (77%) too low, the 5 splittings on the surface 0.29 eV (31%) too low and the 3 recombinations 0.28 eV (22%) too high. In rev-vdW-DF2, 29 differences between them of over 0.2 eV (0.87 on average) were 58% off, and 86% had the right sign. So rev-vdW-DF2 missed our pass mark (0.2 eV and 25%, with differences under 50% off and 85% right in sign). RPBE met it. Trends between faces are barely tested. No measured case had a halogen, a precursor or a large ligand, or was on Mo or a silicide.", "That check is of clean faces. Among spectators only two values were checked, water's binding among O on Ru and CO's barrier to burning among O on Rh (with 0.44 of a layer, against the measured 0.5), and the mean absolute error was 0.18 eV (20% of the mean size) in rev-vdW-DF2, 0.33 (37%) in r²SCAN+rVV10, 0.18 (21%) in optB88-vdW and 0.27 (30%) in RPBE. These are too few for a pass.", "A lower arrangement may exist. A fragment that is no step's reactant has seldom had such a start.", "Of 161 random states and tops on covered faces, a search twice as long from another seed found one lower by over 0.1 eV for 29 (18%), by 1.12 eV at most, and only a higher one for 25. It found one for 1 of the 2 that had none.", "In 14 random cases with no spin in the narrower cells, VASP's r²SCAN+rVV10 gave the saddles' heights over their two ends within 0.008 eV of this program's on average (1.0% of their mean size), and 0.04 eV at worst."], "outcome": "The top is a saddle that was converged on DFT's forces, with a negative curvature along its mode. DFT relaxations from its two sides gave the structures before and after it. Those could stop at 0.05 eV/Å, so either may be a shelf and no true minimum.", "top_above_the_reactants_eV": {"covered": {"rev-vdW-DF2": 0.01, "r²SCAN+rVV10": -0.03, "optB88-vdW": 0.04, "RPBE": 0.1, "range": "0.13 eV, of values near zero (0.07 eV without RPBE)"}}, "top_above_the_free_molecule_eV": {"covered": {"rev-vdW-DF2": -0.58, "r²SCAN+rVV10": -1.18, "optB88-vdW": -0.66, "RPBE": 1.9, "range": "3.08 eV, 285% of their mean size (0.60 eV without RPBE)", "signs": "differ, but only by RPBE's"}}, "rates": {"about": "By transition-state theory, at kT/h over the highest in free energy of the top and the two sides, with no tunnelling, diffusion or count of equivalent paths. Where two fragments meet, a constant is per site, and is to be multiplied by both coverages. The adsorbate's atoms vibrate harmonically on a rigid slab, with imaginary modes and those under 50 cm⁻¹ raised to that, which understates the entropy of what is loosely bound. They leave out the layer's own vibrations and the entropy of its arrangements. The products apart have no energy here, so no rise to them is counted.", "°C": [200, 300, 400], "forward": {"rev-vdW-DF2_zero_point_change_to_the_top_eV": 0.01, "rev-vdW-DF2_prefactor_over_the_top_at_300_°C_per_s": "1.3e+12", "log10_rate_constant_per_s": {"rev-vdW-DF2": [11.9, 11.9, 11.9], "r²SCAN+rVV10": [12.4, 12.3, 12.3], "optB88-vdW": [11.6, 11.7, 11.7], "RPBE": [10.9, 11.1, 11.3], "range": [1.5, 1.2, 1.0], "range_without_RPBE": [0.8, 0.6, 0.6]}}, "from_the_gas": {"about": "Of an ideal gas that is trapped at every collision, and then either leaves or takes this step, on 15 sites a nm². It assumes a free way to where the path begins, which may be a ready hole in the layer, so the real chance may be orders of magnitude lower.", "collisions_per_site_and_s_at_10_Pa": [9400.0, 8500.0, 7900.0], "log10_chance_per_collision_if_the_way_in_is_free": {"rev-vdW-DF2": [-0.2, -0.8, -1.3], "r²SCAN+rVV10": [0.0, 0.0, 0.0], "optB88-vdW": [0.0, -0.3, -0.8], "RPBE": [-26.1, -22.5, -19.9], "range": [26.1, 22.5, 19.9], "range_without_RPBE": [0.2, 0.8, 1.3]}}}, "in_rev-vdW-DF2": {"apart": {"SiH(CH3)3*": "H to 1 Ir", "H*": "H to 1 Ir"}, "along_the_path": {"before": {"eV_against_the_top_on_the_structures_mesh": -0.02, "parting_Si5–H6_Å": 1.67, "bonded": "H to 1 Ir"}, "top": {"eV_against_the_top_on_the_structures_mesh": 0.0, "parting_Si5–H6_Å": 1.71, "bonded": "Si to 1 Ir; H to 1 Ir"}, "after": {"eV_against_the_top_on_the_structures_mesh": -0.13, "parting_Si5–H6_Å": 2.56, "bonded": "Si to 2 Ir; H to 2 Ir"}}, "at_the_top": {"bonds_to_the_slab_Å": {"Si5–Ir(s)": [2.95], "H6–Ir(s)": [1.69]}, "own_bonds_Å": {"C1–Si5": 1.87, "Si5–H6": 1.71, "Si5–C7": 1.88, "Si5–C11": 1.86}, "bader_charge_e": 0.37, "bader_charges_e": {"C1": -0.76, "Si5": 2.64, "C7": -0.7, "C11": -0.75}, "work_function_eV": {"the_layer_alone": 6.14, "with_it": 5.63}, "wavenumbers_cm-1": "19i 89 108 123 155 175 226 241 253 258 278 289 472 613 647 659 689 732 752 794 824 846 1002 1235 1241 1253 1354 1364 1368 1377 1402 1414 1718 2859 2864 2933 2941 2949 3020 3023 3030 3075", "to_the_nearest_spectators_Å": ["Si5–H(l) 2.83", "C11–O(l) 3.00", "C11–F(l) 3.01"], "structure_Å": "C1 0.00 0.00 2.94; H2 -0.43 -0.27 3.92; H3 -0.63 -0.52 2.19; H4 1.02 -0.42 2.88; Si5 0.01 1.86 2.87; H6 1.05 2.62 1.74; C7 0.97 2.40 4.40; H8 0.33 2.02 5.23; H9 1.05 3.48 4.51; H10 1.96 1.94 4.52; C11 -1.62 2.73 2.97; H12 -2.10 2.44 3.92; H13 -2.36 2.48 2.18; H14 -1.50 3.82 2.96; Ir(s) 0.83 2.38 0.08; H(l) 2.81 1.50 2.61; O(l) -3.55 4.72 1.82; F(l) -3.02 0.08 2.71"}}, "notes": ["Some of the clean face's values are from a cell of another width.", "The clean face's top is no saddle.", "Where a top lies below the reactants or the products, the barrier is only the rise to the higher of those.", "In RPBE the reactant lies above the free molecule at this structure, so barriers and rates from that state mean little there."], "doubts": ["The barrier to getting through the layer from the gas has no estimate here, and may be what limits this step."], "run_times": ["a search for a fragment's layers with the learned potential PET-MAD (234 atoms): 5,997 s on 16 vCPUs (AMD EPYC).", "anneals by molecular dynamics, and relaxations with a learned potential, and not DFT (192 atoms): 169 s on one shared H100.", "relaxations with a learned potential, and not DFT (192 atoms): 3 s on one shared H100.", "rev-vdW-DF2 relaxation of a slab in our DFT code, 4 runs (192 atoms): 476 to 725 s each on 16 vCPUs (AMD EPYC).", "a run of our DFT code that needed more memory, 2 runs (192 atoms): 425 to 481 s each on 16 vCPUs (AMD EPYC).", "a run of our DFT code that needed more memory (192 atoms): 1,212 s on 32 vCPUs (AMD EPYC).", "rev-vdW-DF2 single point on a slab in our DFT code, with a search for lower electronic states (192 atoms): 1,584 s on 60 vCPUs (Intel Xeon).", "a search for a fragment's poses with the learned potential PET-MAD (164 atoms): 947 s on 16 vCPUs (Intel Xeon).", "a search for a step's saddles with the learned potential PET-MAD, 2 runs (164 to 206 atoms): 3,701 to 6,922 s each on 16 vCPUs (Intel Xeon).", "a search for a fragment's poses among spectators with the learned potential PET-MAD (206 atoms): 1,170 s on 16 vCPUs (AMD EPYC).", "rev-vdW-DF2 search for a saddle and its ends in our DFT code, with the learned potential PET-MAD choosing the steps (206 atoms): 1,910 s on 16 vCPUs (AMD EPYC).", "rev-vdW-DF2 single point on a slab in our DFT code, with a search for lower electronic states, 2 runs (192 to 206 atoms): 985 to 1,171 s each on 32 vCPUs (AMD EPYC).", "r²SCAN+rVV10 single point on a slab in our DFT code, with a search for lower electronic states (192 atoms): 1,039 s on 16 vCPUs (AMD EPYC).", "optB88-vdW single point on a slab in our DFT code, with a search for lower electronic states (192 atoms): 357 s on 16 vCPUs (AMD EPYC).", "RPBE single point on a slab in our DFT code, with a search for lower electronic states (192 atoms): 304 s on 16 vCPUs (AMD EPYC).", "rev-vdW-DF2 single point on a slab in our DFT code, with a search for lower electronic states (192 atoms): 203 s on 16 vCPUs (AMD EPYC).", "r²SCAN+rVV10 single point on a slab in our DFT code, with a search for lower electronic states (206 atoms): 434 s on 32 vCPUs (AMD EPYC).", "optB88-vdW single point on a slab in our DFT code, with a search for lower electronic states (206 atoms): 142 s on 32 vCPUs (AMD EPYC).", "RPBE single point on a slab in our DFT code, with a search for lower electronic states (206 atoms): 178 s on 32 vCPUs (AMD EPYC).", "rev-vdW-DF2 force constants of an adsorbate by finite differences in our DFT code, 3 runs (206 atoms): 2,279 to 3,068 s each on 16 vCPUs (AMD EPYC, Intel Xeon)."]}